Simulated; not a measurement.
{"formula": "GdZnGa", "space_group": "P6_3/mmc", "property": "Mössbauer parameters", "of": {"nucleus": "155Gd"}, "method": {"name": "r²SCAN", "program": "dft", "known_error": "In our tests its isomer shifts missed 17 measured ones by 0.02 mm/s on average, of a range of 0.7."}, "notes": ["The parameters are for atoms at rest. Velocities are for the γ ray of 86.5 keV. The coupling is eQVzz, for the ground level's tabulated quadrupole moment Q of +1270 mb (Stone, IAEA, INDC(NDS)-0833, 2021).", "The isomer shift is against a source in SmPd₃, from the density at the nucleus by a straight line that is fitted to the measured shifts of 17 sites. Thirteen of those sites are in closely related silicides, and none is in an oxide. In our tests on three metals, Vzz was 0.4 to 1.6 times the measured one.", "Spin–orbit coupling is left out, which can move the gradients at and beside Gd. In our tests it moved some heavy elements' by next to nothing, and Bi's in Bi₂Se₃ by over half.", "The gradients are those of the magnetic state, whose order, uneven filling of the orbitals or slight distortion can give a site a gradient or an asymmetry that the structure's symmetry forbids.", "The remaining notes are on the crystal's structure and ground state.", "A real form can lie above another if it is made at high pressure or temperature. DFT can also misrank two forms, as r²SCAN puts rutile above anatase, and hcp Co above bcc.", "r²SCAN can choose the wrong magnetic order in a metal."], "caution": "The crystal's structure or ground state is in some doubt; see the notes after the results.", "structure": {"cell": {"a": 4.406, "c": 7.296}, "sites": [["Gd", "2a", 0, 0, 0], ["Zn", "2c", "1/3", "2/3", 0.25], ["Ga", "2d", "1/3", "2/3", 0.75]], "relaxed_in": "r²SCAN", "starting_structure": "a calculated one from the Materials Project"}, "values": {"sites": {"Gd": {"isomer_shift_mm_per_s": 0.49, "quadrupole_coupling_mm_per_s": -1.63, "Vzz_1e21_V_per_m2": -3.7, "asymmetry": 0, "Vzz_axis": "along c"}}}, "ground_state": {"method": "r²SCAN", "program": "dft", "energy_above_hull_meV_per_atom": 19, "magnetic_order": "ferromagnetic"}, "notes_on_the_results": {"notes": ["No hyperfine field is given, since in our tests at Eu and Gd its contact part was 3 to 8 times the whole measured field.", "The remaining notes are on the crystal's structure and ground state.", "The crystal lies 19 meV per atom above another structure of this formula, one built by analogy with a form of ErZnGa, in space group P6_3mc."]}, "run_times": {"this_property": ["r²SCAN single point with electric field gradients, 2 runs (6 atoms, spin-polarised): 28 s (2,025 k-points) and 37 s (3,971 k-points) on 16 vCPUs (AMD EPYC)."]}}